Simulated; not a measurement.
{"formula": "Ba4PtI4", "space_group": "C2/m", "property": "orbital make-up of the electronic states", "method": {"name": "r²SCAN+rVV10, with Löwdin's projections of the states", "program": "our DFT code", "known_error": "In our tests on 61 crystals, our DFT code and VASP agreed within 0.05 eV on a centre and 1 point on a share nine times in ten, but another choice of orbitals often changes a share by 10 to 60% of itself, and typically moves a centre by 0.1 eV, or by 0.3 for an early metal's d and 0.7 for a metal's p."}, "notes": ["Our DFT code projects the states on free atoms' orbitals, made orthogonal by Löwdin's method, and our own script averages over energy, so counts and shares are approximate.", "A shell's centre is the mean energy of the middle 80% of its filled states, over all its element's atoms, and its marks are the means around their 10% and 90% points. Its count includes its share of the bonds, so a formally empty shell has one too.", "Energies are from the valence-band top, and states are counted down to −12 eV, or −17 for Ba 5p and I 5p. A shell may have gaps between its marks, so its centre is a mean and needn't be a level. Weight in a distant band can pull a mark far out, and the centre too.", "The shares of the highest filled and the lowest empty state are means over any states that are degenerate with them. Those within 0.3 eV can differ, since a flatter band nearby can outweigh that state.", "The rest of the states lies in shells that aren't named, such as most elements' outer s, or in no orbital, as between the atoms. Most metals' empty p shells aren't projected on, so their neighbours' counts and shares take in part of that weight.", "The empty d shell of Ba is projected on for the shares, and not for the counts.", "The d shell of Ba is wide enough to take in part of the neighbours' states, so its weight in the filled states can be too high.", "These states are calculated without spin–orbit coupling, which would split Ba 5p, I 5p and Pt 5d.", "The remaining notes are on the crystal's structure and ground state.", "r²SCAN+rVV10 can choose the wrong magnetic order, or give one to a crystal that really has none."], "structure": {"cell": {"a": 16.908, "b": 4.811, "c": 11.366, "beta": 119.81}, "sites": [["Ba", "4i", 0.168, 0, 0.262], ["Ba", "4i", 0.4202, 0, 0.1095], ["Pt", "2a", 0, 0, 0], ["I", "4i", 0.2068, 0, 0.8046], ["I", "4i", 0.3871, 0, 0.5666]], "relaxed_in": "r²SCAN+rVV10", "starting_structure": "a calculated one from the Alexandria database"}, "values": {"filled_shells": {"Ba 5p": {"electrons_per_atom": 6.0, "centre_eV": -14.72, "lower_mark_eV": -15.3, "upper_mark_eV": -14.2}, "Pt 5d": {"electrons_per_atom": 9.5, "centre_eV": -3.08, "lower_mark_eV": -3.3, "upper_mark_eV": -2.8}, "I 5p": {"electrons_per_atom": 5.7, "centre_eV": -4.72, "lower_mark_eV": -5.3, "upper_mark_eV": -4.1}}, "shares_within_0.3_eV_of_the_valence_band_top_percent": {"Ba 5d": 71, "I 5p": 3, "Pt 5d": 1, "the rest": 24}, "shares_within_0.3_eV_of_the_conduction_band_bottom_percent": {"Ba 5d": 73, "I 5p": 4, "Pt 5d": 2, "the rest": 21}, "shares_of_the_highest_filled_state_percent": {"Ba 5d": 72, "I 5p": 4, "Pt 5d": 3, "the rest": 21}, "shares_of_the_lowest_empty_state_percent": {"Ba 5d": 77, "I 5p": 7, "Pt 5d": 4, "the rest": 13}}, "ground_state": {"method": "r²SCAN+rVV10", "program": "our DFT code", "energy_above_hull_meV_per_atom": null, "magnetic_order": "antiferromagnetic"}, "notes_on_the_results": {"notes": ["The highest energy at which Ba 5p holds most of the states is −14.18 eV, with no empty range between that and the next filled states.", "The remaining notes are on the crystal's structure and ground state.", "The spin density's absolute value adds up to 1.22 μB per formula unit, and the moments within atomic spheres, without their signs, to 0.15. Before it's relaxed, this state lies 3.8 meV per atom below the one without spin, and 3.9 on a finer k-mesh. DFT often gives a crystal a spread spin that the real one lacks, so that spin, and any gap that it opens, may not be real.", "Another pattern of the spins is too close in energy to rank, so the pattern is in doubt, and with it the bands near the Fermi level.", "The energy above the hull has no value, since the competing phases weren't searched for spins that no one atom holds, which could lower them too. The crystal's state without spin lies at least 25 meV per atom above the hull, by our list of measured and predicted phases in the same method, and perhaps much more."]}, "run_times": {"this_property": ["Our DFT code, r²SCAN+rVV10 single point with density of states, 2 runs (18 atoms, 48 k-points, 294-point k-mesh for the density of states, spin-polarised): 4.1 to 17 min each on 16 vCPUs (Intel Xeon).", "Of these, the runs added for the analysis of the shells (methods run: r²SCAN+rVV10) used 65 vCPU-minutes.", "A calculation may also rest on runs that weren't added for it."]}}